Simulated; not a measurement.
{"subject": "Segregation of Si in place of Mo to the (103)[010] symmetric tilt boundary of MoSi2 (C11b)", "series": ["Guests in place of Mo at the (103)[010] symmetric tilt boundary of MoSi2 (C11b), in which the guest changes", "Si in place of Mo at the grain boundaries of MoSi2 (C11b), in which the boundary changes"], "method": "Plane-wave PAW r²SCAN, at a cutoff of 450 eV, with no spin–orbit coupling, zero-point energy or entropy. The periodic cell has 180 sites and one guest for every 0.99 nm² of the boundary, 10.1 Å from its images. Its size is fixed, and its second boundary, whose atoms are held, is 12.1 Å away. The learned potential PET-MAD proposed forms at the boundary from 24 starts. r²SCAN relaxed 2 of those forms, mostly the likeliest to be lowest. The perfect crystal, in a cell of 81 sites, was searched likewise. A guest beside a vacancy wasn't tried, and a large one may lie lower there. Relaxations ran to 0.015 eV/Å, looser than the program's default, on 4 k-points with a Gaussian smearing of 0.25 eV. Each energy is a single point on 24 k-points, at a smearing of 0.15 eV, with a search for lower electronic states, extrapolated to no smearing. In those the program solves a few k-points and interpolates to the rest, which isn't its default, and the search's trials take a coarser mesh. The other cells' meshes are about as dense. The other methods are such single points on r²SCAN's lowest structures, scaled to their own volume of MoSi2: PBEsol (300 eV, lengths × 0.9978) and RPBE (300 eV, lengths × 1.0101). Neighbours are an element's atoms up to 1.25 times as far as its nearest. A segregation energy is a form's energy less that of the guest's lowest form in the perfect crystal, so a negative one means that the boundary binds it. The perfect crystal's lowest form was also relaxed in r²SCAN in a cell of 432 sites. That changes its lowest energy by -0.42 eV in r²SCAN, -0.34 eV in PBEsol and -0.31 eV in RPBE, and the segregation energies count from there. Whether the guest would dissolve or precipitate isn't tested.", "known_errors": "In our tests on 6 cases in conducting compounds, twice the area moved the lowest segregation energy by 0.03 eV on average (3% of the mean size, and at most 0.05 eV), and the change in the work of separation by 0.02 eV on average (2% of the mean size, and at most 0.03 eV). Harder searches on other potentials found a form over 0.05 eV lower, in the bulk or at the boundary, in 1 of 20 random cases, and on the faces in 1 of 20. The wider cells were of NiAl, RuAl and TiN, the searches were in those, ZrN and TaN, and neither had a silicide or an antisite. In MoSi2 and WSi2 a defect's energy can converge slowly with the cell's size. So a weak binding's sign may differ at a lower coverage. ", "lab_check": "Too few measurements could be compared to pass or fail our segregation energies in conducting compounds. Against the only one, a loosely measured free energy in NiAl, r²SCAN bound the guest too strongly, by 438% of the measured size.", "clean_boundary": {"method": "r²SCAN", "crystal": "C11b", "disorientation_deg": 78.4, "energy_J_m2": 0.788, "excess_volume_A": -0.0, "work_of_separation_J_m2": 4.03, "roomiest_hole_radius_A": 1.75, "roomiest_hole_radius_in_the_bulk_A": 1.73, "repeat_in_coincidence_cells": 1, "found_by": "A search of 3,470 trials on interatomic potentials, ranked by the learned PET-MAD, varied the grains' slide, the boundary's number of atoms and its repeat, at the crystal's composition. r²SCAN relaxed the lowest candidates, and this is the lowest of those that ended soundly, or the simplest that ties with it."}, "in_the_perfect_crystal": [{"form": "in place of Mo", "r²SCAN": {"site_without_the_guest": {"neighbours": "10 Si at a mean 2.60 Å and 4 Mo at a mean 3.20 Å", "Voronoi_volume_A3": 13.3}, "guest_off_that_site_A": 0.4, "guest_to_neighbours_A": {"Si": [2.43, 2.43, 2.64, 2.64, 2.68, 2.68, 2.68, 2.69, 2.97, 2.97], "Mo": [2.92, 2.92, 3.54, 3.54]}, "guest_Voronoi_volume_A3": 13.9, "largest_move_of_the_host_A": 0.17, "guest_Bader_charge_e": 0.02}}], "at_the_boundary": [{"form": "in place of Mo, 2.0 Å from the plane (the roomiest site)", "such_places_per_nm2": 10.09, "r²SCAN": {"site_without_the_guest": {"neighbours": "10 Si at a mean 2.62 Å and 4 Mo at a mean 3.20 Å", "Voronoi_volume_A3": 13.4}, "guest_off_that_site_A": 0.34, "guest_to_neighbours_A": {"Si": [2.5, 2.51, 2.56, 2.57, 2.6, 2.7, 2.82, 2.83, 2.92, 2.93], "Mo": [2.84, 3.18, 3.22]}, "guest_Voronoi_volume_A3": 14.2, "largest_move_of_the_host_A": 0.17, "guest_Bader_charge_e": -0.1, "segregation_energy_eV": -0.86}}, {"form": "in place of Mo, on the plane (the tightest site)", "such_places_per_nm2": 5.04, "r²SCAN": {"site_without_the_guest": {"neighbours": "10 Si at a mean 2.60 Å and 4 Mo at a mean 3.20 Å", "Voronoi_volume_A3": 13.1}, "guest_off_that_site_A": 0.53, "guest_to_neighbours_A": {"Si": [2.3, 2.42, 2.45, 2.53, 2.54, 2.63, 2.68, 2.83], "Mo": [2.89, 3.49]}, "guest_Voronoi_volume_A3": 13.2, "largest_move_of_the_host_A": 0.33, "guest_Bader_charge_e": -0.04, "segregation_energy_eV": 0.07}}], "lowest_form": {"segregation_energy_eV": {"r²SCAN": -0.86, "PBEsol": -0.89, "RPBE": -0.94}, "agreement": "The methods agree on the sign. In r²SCAN, PBEsol and RPBE the boundary binds the guest. They span 0.08 eV, or 9% of the largest."}, "cohesion": {"method": "The cell is parted at the weakest cut that was found for the clean boundary (others may be as weak) by 13 Å of vacuum, with a dipole correction, and relaxed. The change in the work of separation is the guest's energy on the faces less that in its lowest form at the boundary (Rice and Wang's measure), so a positive one strengthens it and a negative one embrittles it. This is ideal brittle parting, with no plasticity, and it matters only as far as the guest gathers there. r²SCAN relaxed 2 of the potential's forms on the faces.", "lab_check": "Too few measurements could be compared to pass or fail our changes to cohesion in conducting compounds. r²SCAN had the right sign for 0 of 2 guests that mechanical tests find to strengthen NiAl's boundaries, or for 2 of 2 with the guest left where the cut finds it. No other compound was checked.", "with_the_guest_in_its_lowest_form_on_or_just_under_either_face": {"form": "in place of Mo, 0.3 Å beneath the outermost plane of a face that ends in Mo and Si, though open to the vacuum", "r²SCAN": {"site_without_the_guest": {"neighbours": "7 Si at a mean 2.55 Å and 3 Mo at a mean 3.19 Å"}, "guest_to_neighbours_A": {"Si": [2.48, 2.48, 2.53, 2.72, 2.73], "Mo": [2.83, 3.09, 3.1]}, "largest_move_of_the_host_A": 0.57, "guest_Bader_charge_e": -0.16, "change_in_work_function_eV": -0.05, "segregation_energy_eV": -4.26}, "change_in_work_of_separation_eV_per_guest": {"r²SCAN": -3.4, "PBEsol": -3.01, "RPBE": -2.93}, "at_this_coverage": {"r²SCAN": {"J_m2": -0.55, "percent_of_the_clean_work": -13.6}}, "agreement": "The methods agree on the sign. In r²SCAN, PBEsol and RPBE it lowers the work of separation of the boundary. They span 0.47 eV, or 14% of the largest."}, "with_the_guest_left_where_that_cut_finds_it": "the same form"}, "structure": {"about": "The lowest form at the boundary, relaxed in r²SCAN, in Å, from the guest outwards. The boundary is normal to z.", "cell": [[8.004, 6.192, 0.0], [-8.004, 6.192, 0.0], [0.0, 0.0, 24.246]], "atoms": "Si 0.00 0.00 0.00; Si -1.69 0.26 -1.82; Si 1.72 0.26 -1.81; Si -1.67 1.92 0.23; Si 1.70 1.91 0.23; Si 0.01 -1.87 -1.80; Si 0.02 1.47 2.26; Si -1.61 -2.29 0.32; Si 1.64 -2.29 0.32; Mo 0.01 2.24 -1.74; Si -1.64 -0.69 2.31; Si 1.67 -0.69 2.31; Mo -3.17 -0.20 0.25; Mo 3.21 -0.20 0.25; Mo 0.02 -2.72 2.30; Si 0.01 0.64 -3.81; Si 0.02 3.94 0.26; Si -3.19 -1.85 -1.77; Si 3.22 -1.85 -1.77; Si -3.18 1.45 2.30; Si 3.22 1.45 2.30; Mo 0.01 -0.21 4.21; Mo -3.21 2.28 -1.77; Mo -1.58 -1.42 -3.77; Mo 1.61 -1.42 -3.76; Mo 3.24 2.28 -1.76; Si 0.02 -4.35 0.29; Mo -1.58 3.48 2.27; Mo 1.61 3.48 2.27; Mo -1.58 -3.91 -1.74; Mo 1.61 -3.91 -1.74; Mo -3.20 -2.70 2.29; Mo 3.23 -2.70 2.29; Si -1.60 2.71 -3.78; Si 1.63 2.71 -3.78; Si -1.60 4.33 -1.78; Si -1.59 1.84 4.32; Si 1.63 4.33 -1.78; Si 1.62 1.84 4.32; Si -3.21 0.63 -3.82; Si 3.24 0.63 -3.82; Si -4.80 0.23 -1.76; Si -1.60 -2.28 4.31; Si 0.02 -3.49 -3.77; Si 1.63 -2.28 4.31; Si 4.83 0.23 -1.76; Si -4.80 1.85 0.28; Si 4.83 1.85 0.28; Si -4.77 -2.25 0.27; Si 4.80 -2.25 0.27; Si -4.79 -0.68 2.30; Si 4.82 -0.68 2.31; Mo -3.20 -0.23 4.34; Mo 3.23 -0.23 4.34; Si -1.59 -4.74 2.30; Si 1.62 -4.74 2.30; Si 0.02 3.91 4.32; Si 0.01 -1.00 -5.79; Si 0.02 5.51 2.30; Si -3.17 -3.48 -3.78; Si 3.20 -3.48 -3.78; Mo 0.02 4.74 -3.76; Mo -1.59 1.05 -5.80; Mo 1.62 1.05 -5.80; Si 0.02 -4.36 4.31; Si 0.02 -5.97 -1.74; Mo -4.79 -1.43 -3.78; Mo 4.82 -1.43 -3.78; Mo -6.36 -0.21 0.25; Mo 6.40 -0.21 0.25; Si -1.59 0.20 6.32; Si 1.62 0.20 6.32; Si 0.01 3.10 -5.81; Si 0.02 -1.88 6.34; Si -3.19 -1.01 -5.79; Si 3.21 -1.01 -5.79; Si -4.79 1.83 4.32; Mo 0.02 2.24 6.32; Si 4.82 1.83 4.32; Si -1.59 -3.09 -5.81; Si 1.61 -3.09 -5.81; Si -4.80 -2.27 4.32; Si 4.83 -2.27 4.32; Si -3.19 3.10 -5.82; Si 3.22 3.10 -5.82; Si -3.19 -1.88 6.35; Si 3.22 -1.88 6.35; Mo -3.18 2.25 6.33; Mo 3.21 2.25 6.33; Si -6.39 0.62 -3.79; Si 6.42 0.62 -3.79; Mo -4.79 1.05 -5.80; Mo -1.58 -3.93 6.32; Mo 4.82 1.05 -5.80; Mo 1.61 -3.93 6.32; Mo -6.39 -0.22 4.32; Mo 6.42 -0.22 4.32; Mo 0.01 -5.14 -5.79; Si -1.58 4.31 6.35; Si 1.62 4.31 6.35; Si -4.79 0.20 6.33; Si 0.01 1.47 -7.83; Si 4.82 0.20 6.33; Si -1.59 -0.61 -7.83; Si 1.61 -0.61 -7.82; Mo 0.01 -2.67 -7.81; Si 0.02 0.61 8.37; Si -3.19 1.47 -7.83; Si 3.22 1.47 -7.83; Mo -1.58 -1.45 8.34; Mo 1.62 -1.45 8.34; Si -6.39 -1.01 -5.79; Si 6.42 -1.01 -5.79; Si 0.02 -5.99 6.33; Mo -1.59 3.52 -7.81; Mo 1.61 3.52 -7.81; Mo -3.19 -2.67 -7.81; Mo 3.21 -2.67 -7.81; Si -1.58 2.69 8.34; Si 1.62 2.69 8.34; Si -3.18 0.60 8.37; Si 3.22 0.60 8.37; Si 0.02 -3.50 8.34; Si -4.79 -0.61 -7.82; Si 4.82 -0.61 -7.82; Si -1.58 -4.72 -7.83; Si 1.61 -4.72 -7.83; Si -3.19 -3.50 8.34; Si 3.22 -3.50 8.34; Mo 0.02 4.74 8.35; Si 0.01 5.58 -7.82; Mo -4.79 -1.45 8.35; Mo 4.82 -1.45 8.35; Mo 0.02 -0.19 -9.84; Si -1.59 1.83 -9.84; Si 1.62 1.83 -9.84; Si -1.59 -2.20 -9.84; Si 1.62 -2.20 -9.84; Mo -3.19 -0.19 -9.84; Mo 3.22 -0.19 -9.84; Si 0.02 -1.02 10.36; Mo -1.58 1.04 10.37; Si -6.39 0.61 8.37; Mo 1.62 1.04 10.37; Si 6.42 0.61 8.37; Si 0.02 3.99 -9.84; Si 0.02 -4.36 -9.84; Si 0.02 3.09 10.38; Si -3.18 -1.02 10.36; Si 3.22 -1.02 10.36; Si -1.58 -3.10 10.38; Si 1.62 -3.10 10.38; Si -4.79 1.83 -9.84; Si 4.82 1.83 -9.84; Si -4.79 -2.20 -9.84; Si 4.82 -2.20 -9.84; Si -3.18 3.09 10.38; Si 3.22 3.09 10.38; Mo -4.79 1.04 10.37; Mo 4.82 1.04 10.37; Mo 0.02 -5.15 10.37; Mo -6.39 -0.19 -9.84; Mo 6.42 -0.19 -9.84; Si 0.02 1.46 -11.86; Si -1.58 -0.62 -11.86; Si 1.62 -0.62 -11.86; Mo 0.02 -2.68 -11.86; Si -6.39 -1.02 10.36; Si 6.42 -1.02 10.36; Si -3.18 1.46 -11.86; Si 3.22 1.46 -11.86; Mo -1.58 3.52 -11.86; Mo 1.62 3.52 -11.86; Mo -3.18 -2.68 -11.86; Mo 3.22 -2.68 -11.86; Si -4.78 -0.62 -11.86; Si 4.82 -0.62 -11.86; Si -1.58 -4.73 -11.86; Si 1.62 -4.73 -11.86; Si 0.02 5.57 -11.86"}, "run_times": ["relaxations with the learned potential PET-MAD, which propose the guest's sites, 3 runs (81 to 180 atoms): 37 to 283 s each on 16 vCPUs (AMD EPYC, Intel Xeon).", "r²SCAN relaxation, 11 runs (81 to 180 atoms): 62 to 643 s each on 8 vCPUs (AMD EPYC).", "r²SCAN single point, with a search for lower electronic states, in the DFT code, 4 runs (81 atoms): 231 to 327 s each on 8 vCPUs (AMD EPYC).", "PBEsol stresses of the perfect crystal, for its lattice, in the DFT code (3 atoms): 20 s on 16 vCPUs (AMD EPYC).", "PBEsol single point, with a search for lower electronic states, in the DFT code, 4 runs (81 atoms): 78 to 168 s each on 8 vCPUs (AMD EPYC, Intel Xeon).", "RPBE stresses of the perfect crystal, for its lattice, in the DFT code (3 atoms): 19 s on 16 vCPUs (AMD EPYC).", "RPBE single point, with a search for lower electronic states, in the DFT code, 4 runs (81 atoms): 99 to 144 s each on 8 vCPUs (AMD EPYC).", "r²SCAN single point, with a search for lower electronic states, in the DFT code, 4 runs (180 atoms): 28 to 60 s each on one H200.", "r²SCAN single point, with a search for lower electronic states, in the DFT code, 2 runs (180 atoms): 652 to 741 s each on 16 vCPUs (AMD EPYC).", "PBEsol single point, with a search for lower electronic states, in the DFT code, 4 runs (180 atoms): 15 to 30 s each on one H200.", "RPBE single point, with a search for lower electronic states, in the DFT code, 4 runs (180 atoms): 17 to 33 s each on one H200.", "rev-vdW-DF2 stresses of the perfect crystal, for its lattice, in the DFT code (3 atoms): 36 s on 16 vCPUs (Intel Xeon).", "rev-vdW-DF2 single point, with a search for lower electronic states, in the DFT code, 2 runs (81 atoms): 112 to 207 s each on 8 vCPUs (AMD EPYC, Intel Xeon).", "r²SCAN relaxation (432 atoms): 30 s on one H100.", "r²SCAN single point, with a search for lower electronic states, in the DFT code, 2 runs (432 atoms): 45 to 69 s each on one H100.", "PBEsol single point, with a search for lower electronic states, in the DFT code, 2 runs (432 atoms): 21 to 35 s each on one H100.", "RPBE single point, with a search for lower electronic states, in the DFT code, 2 runs (432 atoms): 20 to 32 s each on one H100.", "rev-vdW-DF2 single point, with a search for lower electronic states, in the DFT code, 2 runs (432 atoms): 21 to 34 s each on one H100."]}